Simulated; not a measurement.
{"formula": "Rh4AuGa3", "space_group": "P4/mmm", "property": "Mössbauer parameters", "of": {"nucleus": "197Au"}, "method": {"name": "r²SCAN", "program": "dft", "known_error": "Those of linear gold(I) were 11 to 38% too small, and those of square-planar gold(III) up to 1.9 mm/s off, most of all where the measured one is near zero."}, "notes": ["Spin–orbit coupling is left out, which can move the gradients at and beside Au. In our tests it moved some heavy elements' by next to nothing, and Bi's in Bi₂Se₃ by over half."], "values": {"sites": {"Au": {"isomer_shift_mm_per_s": null, "quadrupole_splitting_mm_per_s": -0.09, "Vzz_1e21_V_per_m2": -0.88, "asymmetry": 0, "Vzz_axis": "along c"}}}, "structure": {"cell": {"a": 4.244, "c": 6.288}, "sites": [["Rh", "4i", 0, 0.5, 0.2677], ["Au", "1a", 0, 0, 0], ["Ga", "1b", 0, 0, 0.5], ["Ga", "1c", 0.5, 0.5, 0], ["Ga", "1d", 0.5, 0.5, 0.5]], "relaxed_in": "r²SCAN", "starting_structure": "a calculated one from the Alexandria database"}, "ground_state": {"method": "r²SCAN", "program": "dft", "energy_above_hull_meV_per_atom": 50, "magnetic_order": "none"}, "notes_on_the_results": {"notes": ["The parameters are for atoms at rest. Velocities are for the γ ray of 77.3 keV. The splitting has the sign of eQVzz, for the ground level's tabulated quadrupole moment Q of +547 mb (Stone, IAEA, INDC(NDS)-0833, 2021).", "At Au the isomer shift comes out as +1.04 mm/s.", "At Au, a coarser mesh of k-points changes the quadrupole splitting by 0.01 mm/s.", "By Löwdin's projections in the DFT code, Au's d orbitals hold 9.63 electrons, and dxy + dx²−y² − (dxz + dyz)/2 − dz² is −0.01, with z along the axis of Vzz. These counts move charge from anions to cations, so they compare only between sites with like neighbours, and to about 0.03 electron. A positive imbalance makes Vzz more positive, but uneven p orbitals, which aren't counted, often outweigh it.", "The isomer shift is against a source in Pt, from the density at the nucleus by a straight line that is fitted to the measured shifts of 12 sites. It misses those by nearly a fifth of their range, so the shift isn't given as a value."]}, "run_times": {"this_property": ["r²SCAN single point with electric field gradients (8 atoms, 3,528 k-points): 81 s on 4 vCPUs (Intel Xeon).", "r²SCAN single point with electric field gradients on a coarser k-mesh as a check (8 atoms, 1,620 k-points): 54 s on 4 vCPUs (Intel Xeon).", "r²SCAN single point (8 atoms, 768 k-points): 20 s on 4 vCPUs (AMD EPYC).", "Together these used 10 vCPU-minutes."]}}